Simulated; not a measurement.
{"formula": "Hf3Rh2Au3", "space_group": "P-62m", "property": "relaxed structure and formation energy", "method": {"name": "r²SCAN", "program": "our DFT code", "known_error": "On alloys and other crystals with few anions or none in our tests, it missed measured formation enthalpies by 0.05 eV per atom and volumes by 1.5% on average. Its competing phases and elements may have used any of our builds. Put on one zero, their energies agreed within 0.13 meV per atom in nine of ten, but about one magnetic run in fifty ended in another state."}, "notes": ["A learned potential took the relaxation's first steps, and DFT finished it. No distortion of lower symmetry was looked for, except any that an order of spins or orbitals brings, so the crystal may be unstable against one.", "The values with spin–orbit coupling rest on a further run, with no atom moved. All the others leave it out. In our tests on six compounds, our DFT code and VASP differed by 0.01 eV per atom on average in the coupling's effect on the formation energy.", "The hull is built from a list of measured and predicted phases of these elements, in the same method. Most of those were relaxed by a learned potential and then loosely by DFT, which in a few left the potential's cell as it was.", "In our tests the cohesive energies of 22 transition metals missed by 0.4 eV per atom on average, and a compound carries its elements' errors in proportion.", "The states at the Fermi level are averaged over about 0.1 eV.", "The formation energy is relative to hcp Hf, fcc Rh and fcc Au.", "Our list of phases has no other structure of this formula, so none was compared."], "structure": {"cell": {"a": 7.194, "c": 3.222}, "sites": [["Hf", "3f", 0.4121, 0, 0], ["Rh", "2d", "1/3", "2/3", 0.5], ["Au", "3g", 0.7707, 0, 0.5]], "relaxed_in": "r²SCAN", "before_relaxation": {"source": "a calculated one from the Alexandria database", "space_group": "P-62m", "cell": {"a": 7.253, "c": 3.232}, "sites": [["Hf", "3f", 0.4132, 0, 0], ["Rh", "2d", "1/3", "2/3", 0.5], ["Au", "3g", 0.7701, 0, 0.5]]}}, "values": {"formation_energy_eV_per_atom": -0.738, "energy_above_hull_meV_per_atom": 34, "cohesive_energy_eV_per_atom": 5.77, "band_gap_eV": 0.0, "states_at_fermi_level_per_eV_per_atom": 0.52, "unenhanced_sommerfeld_coefficient_mJ_per_K2_per_mol_of_atoms": 1.23, "density_g_per_cm3": 15.32, "volume_Å3_per_atom": 18.05, "magnetic_order": "none", "formation_energy_with_spin_orbit_eV_per_atom": -0.757, "band_gap_with_spin_orbit_eV": 0.0, "states_at_fermi_level_with_spin_orbit_per_eV_per_atom": 0.52, "dimensions_of_bonding": 3, "is_polar": false, "nearest_neighbours_Å": {"Hf–Rh": 2.7, "Rh–Au": 2.85}, "neighbours": {"Hf": "4 Rh at 2.70 Å, 6 Au at 3.04 Å and 2 Hf at 3.22 Å", "Rh": "6 Hf at 2.70 Å, 3 Au at 2.85 Å and 2 Rh at 3.22 Å", "Au": "2 Rh at 2.85 Å, 4 Au (2 at 2.86 and 2 at 3.22 Å) and 6 Hf at 3.04 Å"}, "lowest_mixture_of_other_formulas": [{"formula": "Hf2RhAu3", "space_group": "P4mm", "share_of_atoms": 0.75, "formation_energy_eV_per_atom": -0.715, "structure_is_from": "OQMD"}, {"formula": "HfRh", "space_group": "Cmcm", "share_of_atoms": 0.25, "formation_energy_eV_per_atom": -0.946, "structure_is_by_analogy": true}], "energy_above_that_mixture_meV_per_atom": 34}, "notes_on_the_results": {"notes": ["No lower state came from starting with parallel or opposed spins."]}, "run_times": {"relaxation_and_ground_state": ["The learned potential PET-MAD, first guess at the structure, which DFT may not use (8 atoms): 12 s on 4 vCPUs (AMD EPYC).", "Our DFT code, r²SCAN single point, 11 runs: from 12 s (8 atoms, 275 k-points, light settings) to 42 s (16 atoms, 150 k-points, spin-polarised, light settings) on 4 vCPUs (AMD EPYC), summing to 3.6 min.", "Our DFT code, r²SCAN single point, 3 runs (16 atoms, spin-polarised, light settings): from 28 s (150 k-points) to 35 s (198 k-points) on 16 vCPUs (AMD EPYC), summing to 96 s.", "Our DFT code, r²SCAN relaxation (8 atoms, 324 k-points, 5 steps): 33 s on 4 vCPUs (AMD EPYC).", "Our DFT code, r²SCAN relaxation (8 atoms, 735 k-points, 4 steps): 10 s on 16 vCPUs (AMD EPYC).", "Our DFT code, r²SCAN single point with band energies (8 atoms, 432 k-points, bands at 144 k-points): 43 s on 4 vCPUs (AMD EPYC).", "Our DFT code, r²SCAN single point with density of states (8 atoms, 144 k-points, 1,152-point k-mesh for the density of states): 20 s on 4 vCPUs (AMD EPYC).", "Our DFT code, r²SCAN+SOC single point with density of states (8 atoms, 144 k-points, 1,152-point k-mesh for the density of states): 27 s on 16 vCPUs (AMD EPYC).", "Together these used 57 vCPU-minutes."]}}